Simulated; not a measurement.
{"title": "A matched pair for the selective deposition of HfO₂: HfCl₄, with Si(nPr)(OMe)₃ as the inhibitor, on Pt(111) and on SiO₂", "precursor": "HfCl₄ [hafnium tetrachloride]", "inhibitor": "Si(nPr)(OMe)₃ [trimethoxy(propyl)silane]", "co-reactant": "H₂O [water]", "series": ["Selective deposition: HfCl₄ [hafnium tetrachloride], after Si(nPr)(OMe)₃ [trimethoxy(propyl)silane], on two surfaces. The first is each member in turn, and the second is amorphous SiO₂ with 4.1 OH per nm²", "Selective deposition: HfCl₄ [hafnium tetrachloride], after each inhibitor, on two surfaces. The first is bare Pt(111), and the second is amorphous SiO₂ with 4.1 OH per nm²"], "method": "Plane-wave PAW DFT, on periodic slabs. Learned potentials quenched any glass and proposed the poses and paths, and r²SCAN+rVV10 refined the lowest, so it gives the structures, bond lengths and charges. The other functionals' energies are single points on those structures, with hybrids only where the slab has a gap. A lower pose or path may exist, and only a few sorts of first reaction were searched. On a layer those were up to three sorts at what is left of the surface, and one attack on the inhibitor.", "known_errors": "Such calculations failed our test of whether they predict a measured selectivity. A kinetic rule, which we fixed beforehand, turned their energies into a call of growth on one surface, on the other, or with no selectivity. It was right for 22 of 50 published cases (44%), where always saying “no selectivity” is right for 25. Of the 25 selective cases it got 6 and had 3 backwards, and it called 9 of the other 25 selective. Where all the functionals agreed it was right for 19 of 38. On 24 further cases it got 11, as does that same guess. This tests the slabs, the energies and that rule together, and says nothing of any one energy's accuracy. The simpler comparisons of rates that are given here weren't tested themselves, and neither they nor the methods' agreement should be read as a forecast of whether or where a film grows. Each surface is one small, ideal patch, which is taken to stay as it is. A rate is that of the most reactive site that was found, however scarce, so a face with few such sites can seem as reactive as one with many. Steps, grain boundaries, dirt, later reactions, the precursor's decomposition in the gas and the growth of nuclei are left out, so a ratio of first steps' rates isn't a film's selectivity. This method's transition states missed our check against measurements: r²SCAN+rVV10 put 18 of 19, mostly of small molecules on silicon and metals, lower against the gas than experiments do, and was off by 0.38 eV on average (76% of their mean size, or 3.7 decades in a rate at 250 °C), and rev-vdW-DF2 by 0.30 eV (59%). A second check judged r²SCAN+rVV10's mean errors by pass marks that we fixed beforehand. Its measurements are mostly of small molecules, and its desorptions mostly of weakly bound ones, near 200 K. The 55 free-energy barriers to desorption from metals were 22% off, mostly too high, which passes, but is no better than guessing one value for all (rev-vdW-DF2 was 30% off, mostly too low, and misses). Without Au and Ag r²SCAN+rVV10's error is 32%, which would miss. The 31 on bare oxides and graphite were 18% off, which passes (rev-vdW-DF2 was 29% off, and misses). The 20 prefactors of desorption were 1.5 decades off, mostly too high, which only just passes, but is no better than guessing one value for all. The 16 free-energy barriers to a first reaction on metals were 26% off, mostly too low, which misses (rev-vdW-DF2 was 26% off, mostly too low, and misses). The 14 free-energy barriers to a layer's decomposition on metals were 51% off, mostly too high, which misses, and is no better than guessing one value for all (rev-vdW-DF2 was 50% off, and misses). The worst was four times too high, in a perfect layer that left its fragments no free site, and 3 more layers gave no value. The 10 chances that a precursor reacts at a collision were 4.2 decades off, too high in 8, which misses, and is no better than guessing one value for all (rev-vdW-DF2 was 4.0 decades off, too high in 8, and misses). About half of those references are our estimates from the dose that saturates a face, whereas the calculation is for its best site. The 12 chances that H₂ or CH₄ reacts at a collision with a metal were 1.6 decades off, too high in 12, which passes (rev-vdW-DF2 was 1.0 decades off, too high in 10, and passes). The 43 full layers' densities were 27% off, which misses. On metals the outcome was right for 42 of 43 molecules that react on heating, and 18 of 27 that leave whole, which misses. Another 5 of its slowest cases hadn't ended. No rate was checked for a precursor of Mo, Ru or Hf, on a native oxide, or for any precursor on a layer. The SiO₂ slab isn't in its lowest form. The values here count from the slab as it was prepared, unless they say otherwise.", "definitions": "Energies are electronic ones, in eV, with no zero-point term. A binding energy, a top and a reaction energy count from the surface and the molecule apart, and are negative where they lie lower. A reaction's top is its highest saddle, or what stands in for one, and its products may lie higher still. Its barrier is that top above the whole molecule's bound state, as it's given. No barrier was searched between that state and the gas or a path's start, so the desorption barrier is taken as the binding's size. A reaction's values are those of the site where its path was followed, and its product may lie lower at another. A table of the fastest reaction's rates takes each method's own fastest at each temperature. But on a layer each reaction's way in from the gas was followed too, and gives the top where it's the harder step. A layer's loss counts from the intact layer, with any co-reactant apart. It's that of one of the better-held molecules, so a weaker one may go sooner, and the last ones later. A method that has no value for it is given r²SCAN+rVV10's in the fates. Those and the uptakes are a freshly dosed layer's, before any co-reactant. A star marks what is bound to the surface, and ·H a molecule or ligand that has taken up a hydrogen.", "rates": {"about": "Rates are by transition-state theory, from each named method's energies on r²SCAN+rVV10's structures, with a value for each temperature. The spread is the range of the methods' logarithms. rev-vdW-DF2 and optB88-vdW are close kin, so their agreement shows little. Gases are ideal, with their translation, rigid rotation, symmetry number and spin. Calculated vibrations are r²SCAN+rVV10's harmonic ones, of the whole molecule and of the surface's light atoms that it engages. A small imaginary one counts as real, and any under 50 cm⁻¹ is raised to that. Vibrations from the clean face are r²SCAN+rVV10's harmonic ones for the same sort of state without the inhibitor, so they leave out any entropy that crowding takes. Estimated vibrations come from a rule of ours, which turns a gas's rigid motions into soft vibrations and is fitted to calculated ones, so their prefactors are only typical ones. On 919 calculated states, most of them outside that fit, it misses the free energy's thermal part by 12% on average (about 13-fold in a rate at 280 °C), and by far more with bulky ligands, so it's shifted to match a like calculated state where there is one. Every site is taken to cover 0.2 nm², to match the calculated one, to ignore its neighbours and to trap each molecule that strikes it while it's empty. Desorption follows from that by detailed balance. “At once” marks a constant over kT/h, about 10¹³ s⁻¹, where this theory fails and no spread is given. A reaction's rate is how fast an unreacted site is converted for good, if that were its only reaction. A product can fall back until its by-product leaves, or until a further step uses it up, which is assumed to take a second. Only the time that a site spends unreacted is counted, so a rate can exceed that step's. A layer's group that leaves as a molecule counts as lost only once it's in the gas. An H atom that splits off an arriving molecule on a metal is assumed not to return. The rate includes the wait for a molecule, so it can't exceed the collisions, and methods that all reach that limit may still differ on the barrier. Tunnelling, other conformers and a weakly bound molecule's free gliding are left out, so the spread isn't the whole error. These are single steps on an ideal face, and not rates of growth.", "celsius": [150, 250, 350], "pressures_Pa": {"precursor": 10, "inhibitor": 100, "co-reactant": 100}}, "surfaces": {"Pt(111)": {"is": "bare Pt(111)", "work_function_eV": {"r²SCAN+rVV10": 5.82}}, "SiO₂": {"is": "amorphous SiO₂ with 4.1 OH per nm²", "note": "This is one patch of 1.5 nm² of one glass, whose sites differ from each other and from other patches'. It has strained small rings, and hollows about 5 Å deep.", "slab's_band_edges_from_the_vacuum_eV": {"r²SCAN+rVV10": {"highest_filled": -8.15, "lowest_empty": -1.93}, "HSE06-D3(BJ)": {"highest_filled": -9.09, "lowest_empty": -1.75}}}}, "precursor_on_the_clean_surfaces": {"Pt(111)": {"cell": "1.07 nm², 64 atoms before the gas, 3×3 k-points and 570 eV", "doubts": ["Some of these results are doubtful; see the notes after them."], "whole_molecule": {"held_by": "4 bonds between its Hf and the face's Pt and 3 bonds between its Cl and the face's Pt", "shortest_distances_Å": {"its Hf to the face's Pt": 2.53, "its Cl to the face's Pt": 2.42}, "its_most_stretched_bond": "Hf–Cl, by 9%", "bader_charge_of_the_bound_molecule_e": 0.16, "binding_energy_eV": {"r²SCAN+rVV10": -2.01, "rev-vdW-DF2": -1.49, "optB88-vdW": -1.52, "spread": "0.52 eV (26%)"}, "vibrations": "calculated", "desorption": {"log10_prefactor_per_second_at_250_C": 17.1, "log10_rate_constant_per_second": {"r²SCAN+rVV10": [-5.6, -1.2, 1.7], "rev-vdW-DF2": [0.6, 3.7, 5.9], "optB88-vdW": [0.3, 3.5, 5.7], "spread": [6.2, 4.9, 4.2]}}}, "fastest_reaction_by_r²SCAN+rVV10_at_250_C": {"equation": "HfCl₄ → HfCl₃* + Cl*", "doubts": ["Some of these results are doubtful; see the notes after them."], "sort": "scission of its Hf–Cl bond", "lengths_at_its_top_Å": {"Hf–Cl, parting": 3.19}, "bader_charge_of_the_gas's_atoms_at_its_end_e": 0.2, "reaction_energy_eV": {"r²SCAN+rVV10": -1.99, "rev-vdW-DF2": -1.45, "optB88-vdW": -1.47, "spread": "0.54 eV (27%)"}, "vibrations": "calculated", "log10_prefactor_per_second_at_250_C": 13.0, "notes_on_the_results": {"doubts": ["By r²SCAN+rVV10 at 250 °C its product mostly falls back, so its rate rests on the assumed further step, and would be higher if that is quicker, as when its parts move apart on the metal or one of them desorbs."]}}, "notes_on_the_results": {"doubts": ["The program warned of the electronic state or energy of the bound molecule (unconfirmed nonmagnetic state)."]}}, "SiO₂": {"whole_molecule": {"held_by": "2 bonds between its Hf and the face's O and 2 hydrogen bonds between its Cl and the face's H", "shortest_distances_Å": {"its Hf to the face's O": 2.32, "its Cl to the face's H": 2.36}, "its_most_stretched_bond": "Hf–Cl, by 6%", "bader_charge_of_the_bound_molecule_e": -0.04, "binding_energy_eV": {"r²SCAN+rVV10": -1.32, "rev-vdW-DF2": -1.03, "optB88-vdW": -1.28, "HSE06-D3(BJ)": -1.36, "ωB97M-V": -1.44, "spread": "0.41 eV (31%)"}, "vibrations": "calculated", "desorption": {"log10_prefactor_per_second_at_250_C": 17.4, "log10_rate_constant_per_second": {"r²SCAN+rVV10": [3.0, 5.7, 7.6], "rev-vdW-DF2": [6.4, 8.5, 9.9], "optB88-vdW": [3.5, 6.2, 8.0], "HSE06-D3(BJ)": [2.5, 5.4, 7.3], "ωB97M-V": [1.6, 4.6, 6.7], "spread": [4.8, 3.9, 3.2]}}}, "fastest_reaction_by_r²SCAN+rVV10_at_250_C": {"equation": "O–H* + HfCl₄ → O–HfCl₃* + HCl", "sort": "exchange of its Cl with the face's O–H", "lengths_at_its_top_Å": {"O–H, parting": 1.39, "H–Cl, forming": 1.43, "Hf–O, forming": 2.1}, "reaction_energy_with_the_by_product_in_the_gas_eV": {"r²SCAN+rVV10": -0.56, "rev-vdW-DF2": -0.43, "optB88-vdW": -0.59, "HSE06-D3(BJ)": -0.66, "ωB97M-V": -0.67, "spread": "0.24 eV (43%)"}, "desorption_barrier_of_the_by_product_eV": {"r²SCAN+rVV10": 0.5, "rev-vdW-DF2": 0.4, "optB88-vdW": 0.49, "HSE06-D3(BJ)": 0.43, "ωB97M-V": 0.49, "spread": "0.10 eV (20%)"}, "vibrations": "calculated", "log10_prefactor_per_second_at_250_C": 12.5}}}, "inhibitor_on_the_clean_surfaces": {"Pt(111)": {"cell": "1.07 nm², 64 atoms before the gas, 3×3 k-points and 570 eV", "doubts": ["Some of these results are doubtful; see the notes after them."], "whole_molecule": {"held_by": "no bond or hydrogen bond, going by distances", "shortest_distances_Å": {"its O to the face's Pt": 2.37}, "bader_charge_of_the_bound_molecule_e": 0.09, "binding_energy_eV": {"r²SCAN+rVV10": -1.49, "rev-vdW-DF2": -1.08, "optB88-vdW": -1.28, "spread": "0.41 eV (28%)"}, "vibrations": "calculated", "desorption": {"log10_prefactor_per_second_at_250_C": 19.7, "log10_rate_constant_per_second": {"r²SCAN+rVV10": [2.7, 6.0, 8.2], "rev-vdW-DF2": [7.6, 9.9, 11.5], "optB88-vdW": [5.3, 8.0, 9.9], "spread": [4.9, 3.9, 3.3]}}}, "fastest_reaction_by_r²SCAN+rVV10_at_250_C": {"equation": "Si(nPr)(OMe)₃ → C₆H₁₅O₃Si* + H*, by C–H scission", "doubts": ["Some of these results are doubtful; see the notes after them."], "sort": "scission of one of its C–H bonds", "lengths_at_its_top_Å": {"C–H, parting": 1.43}, "bader_charge_of_the_gas's_atoms_at_its_end_e": -0.03, "reaction_energy_eV": {"r²SCAN+rVV10": -1.65, "rev-vdW-DF2": -1.1, "optB88-vdW": -1.18, "spread": "0.55 eV (33%)"}, "vibrations": "calculated and estimated", "log10_prefactor_per_second_at_250_C": 12.7, "notes_on_the_results": {"doubts": ["By r²SCAN+rVV10 at 250 °C its H could return within a second, so its rate holds only if that H is carried off.", "Its reaction energy is that of a lower form of the product, to which no way was calculated."]}}, "other_reactions": [{"equation": "Si(nPr)(OMe)₃ → Si(nPr)(OMe)₂* + OMe*", "r²SCAN+rVV10": {"reaction_energy_eV": -0.86}, "notes_on_the_results": {"doubts": ["At 250 °C its product mostly falls back."]}}], "notes_on_the_results": {"doubts": ["The program warned of the electronic state or energy of the bound molecule (unconfirmed nonmagnetic state)."]}}, "SiO₂": {"whole_molecule": {"held_by": "2 hydrogen bonds between its O and the face's H", "shortest_distances_Å": {"its O to the face's H": 1.68}, "bader_charge_of_the_bound_molecule_e": 0.07, "binding_energy_eV": {"r²SCAN+rVV10": -1.42, "rev-vdW-DF2": -1.36, "optB88-vdW": -1.7, "HSE06-D3(BJ)": -1.54, "ωB97M-V": -1.47, "spread": "0.34 eV (24%)"}, "vibrations": "calculated", "desorption": {"log10_prefactor_per_second_at_250_C": 20.5, "log10_rate_constant_per_second": {"r²SCAN+rVV10": [4.8, 7.8, 9.9], "rev-vdW-DF2": [5.6, 8.5, 10.4], "optB88-vdW": [1.5, 5.2, 7.6], "HSE06-D3(BJ)": [3.4, 6.7, 8.9], "ωB97M-V": [4.3, 7.4, 9.5], "spread": [4.1, 3.3, 2.8]}}}, "fastest_reaction_by_r²SCAN+rVV10_at_250_C": {"equation": "O–H* + Si(nPr)(OMe)₃ → O–Si(nPr)(OMe)₂* + MeOH", "sort": "exchange of its OMe with the face's O–H", "lengths_at_its_top_Å": {"O–H, parting": 1.36, "Si–O, parting": 1.78, "H–O, forming": 1.08, "Si–O, forming": 2.09}, "reaction_energy_with_the_by_product_in_the_gas_eV": {"r²SCAN+rVV10": -0.9, "rev-vdW-DF2": -0.85, "optB88-vdW": -1.02, "HSE06-D3(BJ)": -1.0, "ωB97M-V": -0.91, "spread": "0.17 eV (19%)"}, "desorption_barrier_of_the_by_product_eV": {"r²SCAN+rVV10": 0.4, "rev-vdW-DF2": 0.32, "optB88-vdW": 0.43, "HSE06-D3(BJ)": 0.33, "ωB97M-V": 0.39, "spread": "0.11 eV (27%)"}, "vibrations": "calculated", "log10_prefactor_per_second_at_250_C": 12.0}}}, "inhibitor_layers": {"Pt(111)": {"form": "a layer of SiC₆H₁₅O₃ from Si(nPr)(OMe)₃, held by C–Pt bonds (Si(nPr)(OMe)₃ → SiC₆H₁₅O₃* + ½ H₂)", "molecules_in_the_cell": 3, "molecules_per_nm2": 1.8, "height_Å": 6.5, "bonds_to_the_face": {"C–Pt": {"for_each_molecule": 1.0, "mean_Å": 2.09}}, "share_of_the_face_hidden_from_above": 0.89, "widest_opening_from_above_Å": 1.7, "widest_opening_with_one_missing_Å": 5.9, "energy_of_adding_the_first_eV": {"r²SCAN+rVV10": -1.28, "rev-vdW-DF2": -0.84, "optB88-vdW": -0.96, "spread": "0.44 eV (34%)"}, "loss_by_heat": {"equation": "C₆H₁₅O₃Si* → C₆H₁₄O₃Si + H*", "doubts": ["Some of these results are doubtful; see the notes after them."], "note": "In r²SCAN+rVV10 its top is crossed far faster than this, and the rate is set by the escape of what leaves.", "reaction_energy_with_the_by_product_adsorbed_eV": {"r²SCAN+rVV10": 0.21, "rev-vdW-DF2": 0.25, "optB88-vdW": 0.33, "spread": "0.12 eV (57%)"}, "reaction_energy_with_the_by_product_in_the_gas_eV": {"r²SCAN+rVV10": 2.05, "rev-vdW-DF2": 1.7, "optB88-vdW": 1.99, "spread": "0.35 eV (17%)"}, "vibrations": "calculated", "log10_rate_per_molecule_per_second": {"r²SCAN+rVV10": [-1.6, 2.7, 5.6], "rev-vdW-DF2": [2.7, 6.2, 8.2], "optB88-vdW": [-0.7, 3.5, 6.3], "spread": [4.3, 3.5, 2.6]}, "notes_on_the_results": {"doubts": ["The layer is crowded, in that its weakest molecule gains 0.3 eV less than a lone one in r²SCAN+rVV10. Any one molecule's loss can relieve that, so a fast loss may only thin the layer."]}}, "loss_by_H₂O": {"equation": "C₆H₁₅O₃Si* + H₂O → Si(nPr)(OMe)₃ + OH*", "doubts": ["Some of these results are doubtful; see the notes after them."], "reaction_energy_with_the_by_product_in_the_gas_eV": {"r²SCAN+rVV10": 1.64, "rev-vdW-DF2": 1.39, "optB88-vdW": 1.62, "spread": "0.25 eV (15%)"}, "vibrations": "calculated", "log10_rate_per_molecule_per_second": {"r²SCAN+rVV10": [-10.1, -7.2, -5.7], "rev-vdW-DF2": [-10.6, -8.2, -6.5], "optB88-vdW": [-10.8, -8.3, -6.7], "spread": [0.7, 1.1, 1.0]}, "notes_on_the_results": {"doubts": ["The layer is crowded, in that its weakest molecule gains 0.3 eV less than a lone one in r²SCAN+rVV10. Any one molecule's loss can relieve that, so a fast loss may only thin the layer."]}}}, "SiO₂": {"form": "a layer of SiC₅H₁₃O₂ from Si(nPr)(OMe)₃, held by Si–O bonds, in place of some of the face's H (Si(nPr)(OMe)₃ + H* → SiC₅H₁₃O₂* + CH₄O)", "molecules_in_the_cell": 4, "molecules_per_nm2": 2.8, "height_Å": 4.7, "bonds_to_the_face": {"Si–O": {"for_each_molecule": 1.0, "mean_Å": 1.64}}, "hydrogen_bonds": {"the face's O–H to its O": {"for_each_molecule": 0.2, "mean_Å": 1.66}}, "share_of_the_face_hidden_from_above": 0.97, "widest_opening_from_above_Å": 0.7, "widest_opening_with_one_missing_Å": 4.2, "face's_protons_left_in_the_cell": {"O–H": 2}, "energy_of_adding_the_first_eV": {"r²SCAN+rVV10": -0.97, "rev-vdW-DF2": -0.94, "optB88-vdW": -1.12, "HSE06-D3(BJ)": -1.1, "ωB97M-V": -1.0, "spread": "0.18 eV (19%)"}, "loss_by_heat": {"equation": "C₅H₁₃O₂Si* + H* → C₃H₈ + C₂H₆O₂Si*", "doubts": ["The step C₅H₁₃O₂Si* + H* → C₃H₈ + C₂H₆O₂Si* uses up a cell's 2 remaining acidic H, so by itself it can take at most 2 of its 4 molecules, and only thins the layer.", "Some of these results are doubtful; see the notes after them."], "reaction_energy_with_the_by_product_in_the_gas_eV": {"r²SCAN+rVV10": -0.63, "rev-vdW-DF2": -0.66, "optB88-vdW": -0.49, "HSE06-D3(BJ)": -0.66, "ωB97M-V": -0.55, "spread": "0.17 eV (27%)"}, "vibrations": "calculated", "log10_rate_per_molecule_per_second": {"r²SCAN+rVV10": [-17.2, -11.5, -7.6], "rev-vdW-DF2": [-16.5, -10.9, -7.1], "optB88-vdW": [-17.7, -11.9, -8.0], "HSE06-D3(BJ)": [-17.9, -12.1, -8.1], "ωB97M-V": [-19.4, -13.3, -9.1], "spread": [2.9, 2.4, 2.0]}, "notes_on_the_results": {"doubts": ["A stretch of its way has no located saddle, and a higher one may lie there.", "The step C₅H₁₃O₃Si* + H* → C₅H₁₄O₃Si uses up a cell's 2 remaining acidic H, so by itself it can take at most 2 of its 4 molecules, and only thins the layer.", "The layer is crowded, in that its weakest molecule gains 0.3 eV less than a lone one in r²SCAN+rVV10. Any one molecule's loss can relieve that, so a fast loss may only thin the layer."]}}, "loss_by_H₂O": {"equation": "C₅H₁₃O₂Si* + H₂O → C₅H₁₄O₃Si + H*", "doubts": ["Some of these results are doubtful; see the notes after them."], "reaction_energy_with_the_by_product_in_the_gas_eV": {"r²SCAN+rVV10": 1.01, "rev-vdW-DF2": 0.88, "optB88-vdW": 1.29, "HSE06-D3(BJ)": 1.08, "ωB97M-V": 1.17, "spread": "0.41 eV (41%)"}, "vibrations": "calculated", "log10_rate_per_molecule_per_second": {"r²SCAN+rVV10": [-9.8, -7.7, -6.3], "rev-vdW-DF2": [-10.0, -7.9, -6.5], "optB88-vdW": [-10.1, -8.0, -6.5], "HSE06-D3(BJ)": [-11.5, -9.1, -7.5], "ωB97M-V": [-11.2, -8.8, -7.3], "spread": [1.7, 1.4, 1.2]}, "notes_on_the_results": {"doubts": ["The layer is crowded, in that its weakest molecule gains 0.3 eV less than a lone one in r²SCAN+rVV10. Any one molecule's loss can relieve that, so a fast loss may only thin the layer."]}}, "notes_on_the_results": {"doubts": ["By r²SCAN+rVV10 this form wouldn't be taken up in 100 s at 100 Pa and then stay for a second, between 100 and 300 °C, so the layer may not form."]}}}, "precursor_on_a_full_layer": {"Pt(111)": {"note": "These take the layer as given, though r²SCAN+rVV10 doesn't show it to stay at 250 or 350 °C.", "cell": "1.67 nm², with 175 atoms in the slab and its layer, 2×2 k-points and a cutoff of 570 eV", "not_searched": ["The products of an attack at the O that anchors the inhibitor, with a ligand going to the face's Pt didn't keep their bonds as DFT relaxed them."], "whole_molecule": {"held_by": "bonding of its Hf to an inhibitor's O", "shortest_distances_Å": {"its Hf to an inhibitor's O": 2.26}, "height_of_its_Hf_above_the_undisturbed_layer's_highest_heavy_atom_Å": 0.3, "bader_charge_of_the_bound_molecule_e": -0.11, "binding_energy_eV": {"r²SCAN+rVV10": -1.38, "rev-vdW-DF2": -1.13, "optB88-vdW": -1.37, "spread": "0.25 eV (18%)"}, "vibrations": "estimated", "desorption": {"log10_prefactor_per_second_at_250_C": 17.2, "log10_rate_constant_per_second": {"r²SCAN+rVV10": [1.5, 4.5, 6.5], "rev-vdW-DF2": [4.5, 6.9, 8.5], "optB88-vdW": [1.6, 4.6, 6.6], "spread": [3.0, 2.4, 2.0]}}}}, "SiO₂": {"note": "These take the layer as given, though r²SCAN+rVV10 doesn't show it to stay at 150 or 250 or 350 °C.", "whole_molecule": {"held_by": "bonding of its Hf to an inhibitor's O", "shortest_distances_Å": {"its Hf to an inhibitor's O": 2.26}, "height_of_its_Hf_above_the_undisturbed_layer's_highest_heavy_atom_Å": 0.4, "bader_charge_of_the_bound_molecule_e": -0.06, "binding_energy_eV": {"r²SCAN+rVV10": -0.94, "rev-vdW-DF2": -0.78, "optB88-vdW": -1.01, "HSE06-D3(BJ)": -0.94, "ωB97M-V": -1.05, "spread": "0.27 eV (29%)"}, "vibrations": "estimated", "desorption": {"log10_prefactor_per_second_at_250_C": 19.0, "log10_rate_constant_per_second": {"r²SCAN+rVV10": [7.6, 9.8, 11.3], "rev-vdW-DF2": [9.6, 11.4, 12.6], "optB88-vdW": [6.9, 9.2, 10.8], "HSE06-D3(BJ)": [7.7, 9.9, 11.4], "ωB97M-V": [6.3, 8.8, 10.4], "spread": [3.3, 2.6, 2.2]}}}, "fastest_reaction_by_r²SCAN+rVV10_at_250_C": {"equation": "O–H* + HfCl₄ → O–HfCl₃* + HCl", "doubts": ["Some of these results are doubtful; see the notes after them."], "sort": "exchange of its Cl with the face's O–H", "lengths_at_its_top_Å": {"O–H, parting": 1.07, "H–Cl, forming": 1.7, "Hf–O, forming": 2.22}, "reaction_energy_with_the_by_product_in_the_gas_eV": {"r²SCAN+rVV10": 0.27, "rev-vdW-DF2": 0.54, "optB88-vdW": 0.38, "HSE06-D3(BJ)": 0.27, "ωB97M-V": -0.01, "spread": "0.55 eV (204%)"}, "desorption_barrier_of_the_by_product_eV": {"r²SCAN+rVV10": 0.41, "rev-vdW-DF2": 0.32, "optB88-vdW": 0.44, "HSE06-D3(BJ)": 0.35, "ωB97M-V": 0.37, "spread": "0.12 eV (29%)"}, "vibrations": "calculated and from the clean face and estimated", "log10_prefactor_per_second_at_250_C": 13.1, "notes_on_the_results": {"doubts": ["Its saddle wasn't followed down to the reactants and the products."]}}, "other_reactions": [{"equation": "O–[C₅H₁₃O₂Si]* + HfCl₄ → O–HfCl₃* + [C₅H₁₃O₂Si]Cl, where the inhibitor's group is in square brackets", "doubts": ["Some of these results are doubtful; see the notes after them."], "r²SCAN+rVV10": {"reaction_energy_with_the_by_product_in_the_gas_eV": -0.13}, "notes_on_the_results": {"doubts": ["In the learned potential its products didn't keep the equation's bonds while they lay together on the surface, so only their energy apart is given.", "Other bonds changed too, or an inhibitor was pushed up, and the energies include that."]}}]}}, "precursor_on_a_layer_with_one_molecule_missing": {"Pt(111)": {"note": "These take the layer as given, though r²SCAN+rVV10 doesn't show it to stay at 250 or 350 °C.", "cell": "1.67 nm², with 150 atoms in the slab and its layer, 2×2 k-points and a cutoff of 570 eV", "whole_molecule": {"held_by": "bonding of its Hf to the face's Pt and bonding of its Cl to the face's Pt", "shortest_distances_Å": {"its Cl to the face's Pt": 2.43, "its Hf to the face's Pt": 2.69}, "height_of_its_Hf_above_the_undisturbed_layer's_highest_heavy_atom_Å": -3.0, "bader_charge_of_the_bound_molecule_e": -0.06, "binding_energy_eV": {"r²SCAN+rVV10": -2.64, "rev-vdW-DF2": -2.13, "optB88-vdW": -2.26, "spread": "0.51 eV (19%)"}, "vibrations": "estimated", "desorption": {"log10_prefactor_per_second_at_250_C": 17.2, "log10_rate_constant_per_second": {"r²SCAN+rVV10": [-13.5, -7.6, -3.6], "rev-vdW-DF2": [-7.4, -2.7, 0.5], "optB88-vdW": [-9.1, -4.0, -0.6], "spread": [6.1, 4.9, 4.1]}}}, "reactions": "No further reaction was searched, since in the learned potential the precursor reacts freely with the face itself. The products of scission of its Hf–Cl bond didn't keep their bonds as DFT relaxed them."}, "SiO₂": {"note": "These take the layer as given, though r²SCAN+rVV10 doesn't show it to stay at 150 or 250 or 350 °C.", "whole_molecule": {"held_by": "bonding of its Hf to the face's O", "shortest_distances_Å": {"its Hf to the face's O": 2.23}, "height_of_its_Hf_above_the_undisturbed_layer's_highest_heavy_atom_Å": -2.6, "bader_charge_of_the_bound_molecule_e": -0.07, "binding_energy_eV": {"r²SCAN+rVV10": -1.26, "rev-vdW-DF2": -1.04, "optB88-vdW": -1.33, "HSE06-D3(BJ)": -1.35, "ωB97M-V": -1.37, "spread": "0.33 eV (26%)"}, "vibrations": "estimated", "desorption": {"log10_prefactor_per_second_at_250_C": 17.6, "log10_rate_constant_per_second": {"r²SCAN+rVV10": [2.3, 5.3, 7.2], "rev-vdW-DF2": [5.0, 7.5, 9.1], "optB88-vdW": [1.5, 4.6, 6.7], "HSE06-D3(BJ)": [1.3, 4.4, 6.5], "ωB97M-V": [1.0, 4.2, 6.3], "spread": [4.0, 3.3, 2.8]}}}, "fastest_reaction_by_r²SCAN+rVV10_at_250_C": {"equation": "O–H* + HfCl₄ → O–HfCl₃* + HCl", "doubts": ["Some of these results are doubtful; see the notes after them."], "sort": "exchange of its Cl with the face's O–H", "lengths_at_its_top_Å": {"O–H, parting": 1.35, "H–Cl, forming": 1.43, "Hf–O, forming": 2.03}, "reaction_energy_with_the_by_product_in_the_gas_eV": {"r²SCAN+rVV10": -0.79, "rev-vdW-DF2": -0.67, "optB88-vdW": -0.93, "HSE06-D3(BJ)": -0.94, "ωB97M-V": -0.95, "spread": "0.28 eV (35%)"}, "desorption_barrier_of_the_by_product_eV": {"r²SCAN+rVV10": 0.34, "rev-vdW-DF2": 0.3, "optB88-vdW": 0.36, "HSE06-D3(BJ)": 0.34, "ωB97M-V": 0.31, "spread": "0.06 eV (18%)"}, "vibrations": "calculated and from the clean face and estimated", "log10_prefactor_per_second_at_250_C": 13.1, "notes_on_the_results": {"doubts": ["Its saddle wasn't followed down to the reactants and the products."]}}, "other_reactions": [{"equation": "O–[C₅H₁₃O₂Si]* + HfCl₄ → O–HfCl₃* + [C₅H₁₃O₂Si]Cl, where the inhibitor's group is in square brackets", "doubts": ["Some of these results are doubtful; see the notes after them."], "r²SCAN+rVV10": {"reaction_energy_with_the_by_product_in_the_gas_eV": -0.08}, "notes_on_the_results": {"doubts": ["Its saddle wasn't followed down to the reactants and the products."]}}]}}, "comparison": {"about": "These are calculated steps on ideal slabs, and no forecast of whether or where a film grows, even where the methods agree. A rule that we built on such steps called 22 of 50 published cases of selective deposition rightly (44%), where always saying “no selectivity” gets 25. What follows comes from the same states as the rates above. The precursor's uptake is how often an empty site gains it for at least a second. Where the bound molecule stays that long, every collision is assumed to count, less any that a calculated saddle before that state turns back. Otherwise it's the collisions times the chance of its likeliest reaction that leaves its central atom there. It has a range where a product can fall back or carry that atom off, or where the whole molecule, if it ignored its neighbours, would fill most sites but leaves within a second, as the further step that uses that state up takes a second or no time. Where r²SCAN+rVV10 has a by-product leave within that second, its calculated exit is the further step, and gives no range. By our own criterion the inhibitor stays where a lone molecule takes the layer's form within 100 s at 100 Pa, and then can't return to the gas within a second. A form that loses an H to a metal, or an acidic one to a bare metallic nitride's N or a metal's adsorbed O (whose hop to the metal is assumed), stays instead unless it's over 0.2 eV uphill in free energy, with that H adsorbed or gone as H₂ at 0.1 Pa, and always where we lack the H's energy. The layer is then taken to be complete, unless heat removes one of its molecules, or takes one over the top of a scission on a metal (other than a β hydrogen's), within a second, which may only thin it, and the precursor then has no rate. Nor has it where a form that wouldn't last crosses such a top, or loses one of two fragments other than H, sooner than it returns to the gas. Otherwise, where no form stays the surface is taken to be clean, though a few molecules may still break there, and where only another form does, whose layer wasn't calculated, the precursor has no rate. A layer is full by our own cut-off on what a further molecule gains, and a missing molecule's site is as it was before the inhibitor came. Further bonds, cross-links and reactions of a molecule's leftover ligands are left out, and only a few sorts of loss were searched. A form that has given off a by-product is assumed not to return, though on a hydroxylated oxide it might, by taking a neighbouring OH's proton.", "the_inhibitor's_fate": {"Pt(111)": {"r²SCAN+rVV10": ["stays", "thins or decomposes", "thins or decomposes"], "rev-vdW-DF2": ["thins or decomposes", "has no known fate (its layer's energies and a lone molecule's disagree)", "doesn't stay"], "optB88-vdW": ["stays", "thins or decomposes", "has no known fate (its layer's energies and a lone molecule's disagree)"]}, "SiO₂": {"r²SCAN+rVV10": ["reacts too slowly to stay", "reacts too slowly to stay", "reacts too slowly to stay"], "rev-vdW-DF2": ["reacts too slowly to stay", "reacts too slowly to stay", "reacts too slowly to stay"], "optB88-vdW": ["reacts too slowly to stay", "stays", "stays"], "HSE06-D3(BJ)": ["reacts too slowly to stay", "reacts too slowly to stay", "reacts too slowly to stay"], "ωB97M-V": ["reacts too slowly to stay", "reacts too slowly to stay", "reacts too slowly to stay"]}}, "log10_of_the_precursor's_uptake_on_Pt(111)_over_that_on_SiO₂": {"without the inhibitor": {"r²SCAN+rVV10": [0.0, 0.0, -0.9], "rev-vdW-DF2": [-0.3, "-2.8 to 0.4", "-4.3 to 1.0"], "optB88-vdW": [-0.3, "-3.1 to 0.0", "-5.1 to 0.1"], "spread": [0.3, 3.1, 4.2]}}, "at_250_C": {"the inhibitor": "By r²SCAN+rVV10, on Pt(111) the inhibitor thins or decomposes, and on SiO₂ it reacts too slowly to stay. On Pt(111) the layer's form lasts only if the H that it loses is carried off. On Pt(111) heat removes a better-held molecule of the layer in about 10^-3 s (C₆H₁₅O₃Si* → C₆H₁₄O₃Si + H*, +2.0 eV), which may only thin it, as it's crowded. What that leaves can differ from the calculated gap. On SiO₂ the inhibitor would react in about 10^3.2 s, so a longer dose or a slightly lower barrier would leave some of it. By rev-vdW-DF2, on Pt(111) it has no known fate (its layer's energies and a lone molecule's disagree). By optB88-vdW, on SiO₂ it stays.", "without the inhibitor": "By r²SCAN+rVV10, on Pt(111) the precursor binds by 2.0 eV and stays, and is assumed to be taken up at every collision, which is an upper limit, as any barrier on its way in is left out. On SiO₂ the precursor is taken up by reacting (O–H* + HfCl₄ → O–HfCl₃* + HCl), at about 10^4 s⁻¹. Its calculated uptake is within tenfold on the two by r²SCAN+rVV10, but left undecided between the two by rev-vdW-DF2 and optB88-vdW. It's over 1 s⁻¹ on both by all 3 methods."}}}